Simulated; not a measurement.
{"molecule": "Mn(O2CH)", "what": "The cross section and rate for the ionisation of (formato)manganese by electrons, with its polarisability, in the gas", "formula": "CHMnO2", "ligands": {"O2CH": "formato"}, "about": "Each species is calculated as one molecule in vacuum, in its lowest form found. Molecules are chosen to fill series, and some have never been made.", "series": ["The ions of M(O2CH), in the gas", "The ions of MnX, in the gas"], "method": {"structure": "The lowest form found of the neutral, a septet, from starts that the learned potential OrbMol-v2 proposed. It was relaxed in ωB97X-D3(BJ), in PySCF.", "cross_section": "The binary-encounter-Bethe (BEB) model of Kim and Rudd (Phys. Rev. A 50, 3954), a formula with no fitted constant, on the binding and kinetic energies of Hartree–Fock orbitals from PySCF 2.15.1. Those are in def2-TZVP. The level with the largest share (99%) of the orbital that ωB97X-D3(BJ)'s ion lacks is moved to ωB97M-V's vertical ionisation energy, as is any that lies above that, and the others keep Hartree–Fock's energies, which are often too deep. The rates depend strongly on those levels, so they're rougher than the peak. It's the total over all the ions that a collision gives, but leaves out excitation followed by autoionisation. Orbitals of like energies are listed together. Atoms beyond Ne have that basis uncontracted, and SBKJC core potentials, after Huo and Kim (Chem. Phys. Lett. 319, 576). Ionisation from those cores is left out.", "on_G₀W₀'s_levels": "The same sum, on ωB97X-D3(BJ)'s orbitals in that basis, with their binding energies from PySCF's G₀W₀ (density-fitted, by analytic continuation), and with no level moved. Each estimates a band of the photoelectron spectrum, without spin–orbit coupling, though beyond about 20 eV a real band often breaks up into satellites. Levels that DFT puts deeper than 40 eV only keep DFT's energies, and are marked so. A level's make-up is Löwdin's, in the free atoms' orbitals. Each spin has levels of its own, which only roughly stand for the ion's multiplets.", "dipole_and_polarisability": "ωB97M-V without its VV10 term, in PySCF, with all electrons in x2c-TZVPPall and diffuse functions. The polarisability is the electronic part alone, from the dipole in small static fields."}, "checks_against_measurements": ["On 1 measured peak cross section of a transition metal's compound, BEB on Hartree–Fock's levels is off by 0.30 Å² (2.0%), but that is too few to judge. BEB on G₀W₀'s levels is off by 9.7%.", "The rates, and the cross sections away from the peak, aren't checked.", "On 23 measured first photoelectron bands of transition metals' compounds (mostly closed shells), G₀W₀ is off by a mean of 0.25 eV (2.6%) and at most 0.7 eV, which passes the limit of 5% that was set beforehand. Their deeper levels aren't checked.", "On 16 measured polarisabilities (of hydrides, halides, three metallocenes and OsO4), ωB97M-V is off by a mean of 0.31 Å³ (3.6%), which passes the limit of 6% that was set beforehand, as do its trends. It had no case like this one, so this counts as unchecked."], "vertical_ionisation_energy_eV": {"ωB97M-V": 7.43, "PBE0-D3(BJ)": 7.56, "r²SCAN-D4": 7.66, "B2GP-PLYP-D3(BJ)": 7.49, "CCSD(T)": 7.57}, "Hartree–Fock_orbitals_[binding_eV,kinetic_eV,electrons]": [[7.5, 15.5, 1, "moved to the ionisation energy"], [12.4, 61.8, 2], [12.6, 80.4, 1], [13.0, 66.1, 1], [13.4, 55.4, 2], [16.2, 85.9, 1], [16.6, 45.9, 1], [16.7, 123.1, 1], [17.0, 158.0, 1], [17.6, 170.9, 2], [17.8, 61.6, 1], [17.9, 134.7, 1], [18.9, 103.1, 1], [19.1, 55.9, 1], [19.5, 70.5, 1], [22.5, 48.8, 2], [36.0, 77.2, 2], [39.2, 67.9, 2], [60.7, 92.1, 3], [75.5, 94.7, 3], [99.7, 50.3, 1], [112.0, 51.2, 1], [309.7, 436.1, 2], [559.2, 794.4, 4]], "BEB_cross_section_Å²": {"8 eV": 0.115, "10 eV": 0.524, "12 eV": 0.866, "15 eV": 1.54, "20 eV": 2.82, "30 eV": 4.98, "50 eV": 6.92, "70 eV": 7.54, "100 eV": 7.64, "200 eV": 6.6, "500 eV": 4.22, "1000 eV": 2.66}, "its_peak": {"eV": 90, "Å²": 7.67}, "BEB_rate_coefficient_for_Maxwellian_electrons_m³_per_s": {"kT = 2 eV": {"value": 5.3e-16, "with_the_methods'_highest_and_lowest_ionisation_energies": [4.6e-16, 5.3e-16]}, "kT = 3 eV": {"value": 2.7e-15, "with_the_methods'_highest_and_lowest_ionisation_energies": [2.4e-15, 2.7e-15]}, "kT = 5 eV": {"value": 1.2e-14, "with_the_methods'_highest_and_lowest_ionisation_energies": [1.2e-14, 1.2e-14]}, "kT = 10 eV": {"value": 5.4e-14, "with_the_methods'_highest_and_lowest_ionisation_energies": [5.2e-14, 5.4e-14]}}, "on_G₀W₀'s_levels": {"G₀W₀_levels_[binding_eV,kinetic_eV,electrons,make-up]": [[7.6, 20.0, 1, "74% Mn 4s"], [10.9, 99.8, 1, "77% O 2p, 21% Mn 3d"], [11.5, 68.1, 3, "96% O 2p"], [12.2, 55.0, 1, "69% O 2p"], [12.3, 78.4, 1, "51% O 2p, 20% Mn 3d"], [13.6, 166.0, 2, "90% Mn 3d"], [13.7, 138.2, 1, "64% Mn 3d, 31% O 2p"], [14.0, 158.3, 2, "88% Mn 3d"], [15.4, 45.9, 1, "60% O 2p, 37% C 2p"], [15.7, 54.4, 1, "55% O 2p, 33% C 2p"], [16.1, 63.3, 1, "75% O 2p"], [16.5, 71.4, 1, "67% O 2p"], [17.1, 61.1, 2, "57% O 2p"], [20.4, 47.2, 2, "25% C 2p, 22% O 2p"], [30.5, 78.7, 2, "68% O 2s, 28% C 2p"], [33.5, 68.3, 2, "55% O 2s, 25% C 2s"], [56.0, 92.1, 3, "100% Mn 3p", "DFT's"], [62.7, 94.2, 3, "100% Mn 3p", "DFT's"], [88.9, 50.2, 1, "100% Mn 3s", "DFT's"], [95.2, 51.0, 1, "100% Mn 3s", "DFT's"], [283.2, 435.5, 2, "99% C 1s", "DFT's"], [523.0, 793.8, 4, "100% O 1s", "DFT's"]], "BEB_cross_section_Å²": {"8 eV": 0.0627, "10 eV": 0.403, "12 eV": 0.769, "15 eV": 1.65, "20 eV": 3.32, "30 eV": 5.81, "50 eV": 8.05, "70 eV": 8.75, "100 eV": 8.87, "200 eV": 7.63, "500 eV": 4.86, "1000 eV": 3.06}, "its_peak": {"eV": 89, "Å²": 8.9}, "BEB_rate_coefficient_for_Maxwellian_electrons_m³_per_s": {"kT = 2 eV": 4.6e-16, "kT = 3 eV": 2.6e-15, "kT = 5 eV": 1.4e-14, "kT = 10 eV": 6.2e-14}, "agreement": "Its first level, at 7.62 eV, is 3% above ωB97M-V's vertical ionisation energy. Its peak is 16% above that on Hartree–Fock's levels, and its rate at kT = 3 eV is 1% below theirs."}, "in_ωB97M-V": {"dipole_moment_D": 0.17, "mean_polarisability_Å³": 9.41}, "atoms_in_ωB97X-D3(BJ)_Å": "Mn 0.000 0.000 0.000; O 0.014 1.917 -0.971; C -0.477 1.367 -1.995; O -0.729 0.130 -2.020; H -0.689 1.977 -2.885", "run_times": ["ωB97X-D3(BJ) relaxations of a neutral species, with its vibrations, and its single points in four functionals and with spin–orbit coupling, and its ions at that structure, its Hartree–Fock orbitals and its dipole in small fields, in PySCF (5 atoms): 1,327 s on 4 vCPUs (AMD EPYC).", "ωB97X-D3(BJ) single points of a neutral and its cation, with the neutral's Hartree–Fock orbitals and G0W0 levels, in PySCF (5 atoms): 52 s on 4 vCPUs (AMD EPYC)."]}